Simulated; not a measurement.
{"formula": "C16H20O2S", "space_group": "P-1", "property": "band gap", "method": {"name": "HSE06, without phonons or spin–orbit coupling, but for the values that name the coupling", "program": "dft", "known_error": "In our tests on crystals of molecules or rare-gas atoms, HSE06's gap was 2 to 4.6 eV narrower than our G₀W₀'s and 3.8 narrower than one measured band gap, though 0.3 above one edge of absorption."}, "notes": ["HSE06's band edges were sought on its k-mesh, at points where the ground state's bands lie at or near their edges, and where its own levels pointed to a narrower gap. So a place that symmetry doesn't fix is usually taken from those bands, and is only rough.", "Coordinates of k are in the reciprocal axes of the conventional cell."], "structure": {"cell": {"a": 6.122, "b": 10.704, "c": 10.852, "alpha": 79.26, "beta": 81.47, "gamma": 78}, "sites": [["C", "2i", 0.0144, 0.3513, 0.1286], ["C", "2i", 0.0489, 0.768, 0.8253], ["C", "2i", 0.0204, 0.0073, 0.3045], ["C", "2i", 0.0907, 0.3599, 0.6629], ["C", "2i", 0.0776, 0.1404, 0.2579], ["C", "2i", 0.2045, 0.3798, 0.1651], ["C", "2i", 0.2078, 0.4745, 0.6181], ["C", "2i", 0.2077, 0.9078, 0.2515], ["C", "2i", 0.2304, 0.9162, 0.1107], ["C", "2i", 0.2661, 0.1702, 0.2959], ["C", "2i", 0.329, 0.2891, 0.2501], ["C", "2i", 0.318, 0.8062, 0.4682], ["C", "2i", 0.3488, 0.8249, 0.3262], ["C", "2i", 0.3839, 0.2091, 0.8707], ["C", "2i", 0.4096, 0.8101, 0.0612], ["C", "2i", 0.4407, 0.2547, 0.7306], ["H", "2i", 0.0269, 0.6475, 0.4004], ["H", "2i", 0.0015, 0.3631, 0.7579], ["H", "2i", 0.013, 0.9896, 0.4078], ["H", "2i", 0.0872, 0.5778, 0.9351], ["H", "2i", 0.0662, 0.9154, 0.0827], ["H", "2i", 0.105, 0.5639, 0.6441], ["H", "2i", 0.1959, 0.791, 0.8539], ["H", "2i", 0.2187, 0.0828, 0.7031], ["H", "2i", 0.1415, 0.8124, 0.5063], ["H", "2i", 0.2565, 0.4719, 0.1287], ["H", "2i", 0.2585, 0.4862, 0.5165], ["H", "2i", 0.2692, 1.0114, 0.0674], ["H", "2i", 0.2448, 0.277, 0.9102], ["H", "2i", 0.33, 0.1159, 0.8796], ["H", "2i", 0.3469, 0.7188, 0.0763], ["H", "2i", 0.3841, 0.8768, 0.5061], ["H", "2i", 0.368, 0.0986, 0.359], ["H", "2i", 0.4527, 0.8354, 0.9595], ["H", "2i", 0.4772, 0.3107, 0.2792], ["H", "2i", 0.408, 0.7108, 0.5058], ["O", "2i", 0.1925, 0.9947, 0.7308], ["O", "2i", 0.2631, 0.2475, 0.6617], ["S", "2i", 0.4566, 0.4322, 0.7012]], "relaxed_in": "r²SCAN+rVV10", "starting_structure": "a measured one from the Crystallography Open Database"}, "values": {"band_gap_eV": 4.82, "gap_type": "indirect", "valence_top_at": "zone-boundary point k = (0, 0.5, 0)", "conduction_bottom_at": "Γ", "least_direct_gap_eV": 4.85, "least_direct_gap_at": "near k = (0.04, 0.13, 0.53)", "band_gap_with_spin_orbit_eV": 4.82}, "ground_state": {"method": "r²SCAN+rVV10", "program": "dft", "energy_above_hull_meV_per_atom": 152, "band_gap_eV": 3.86, "magnetic_order": "none"}, "notes_on_the_results": {"notes": ["Spin–orbit coupling doesn't change the gap in r²SCAN on this structure, and so is taken not to change HSE06's.", "The remaining notes are on the crystal's structure and ground state.", "Its volume ends 7% smaller than in the measured structure from which it began. The calculation leaves out thermal and zero-point expansion."]}, "run_times": {"this_property": ["HSE06 single point with band energies (78 atoms, 12 k-points, bands at 9 k-points): 31 s on 32 vCPUs (Intel Xeon).", "r²SCAN single point, 2 runs (78 atoms): 18 s (18 k-points) and 38 s (72 k-points) on 16 vCPUs (Intel Xeon).", "r²SCAN single point with band energies, 3 runs (78 atoms, 18 k-points): from 31 s (bands at 30 k-points) to 59 s (bands at 80 k-points) on 16 vCPUs (Intel Xeon), summing to 2.2 min.", "r²SCAN+SOC single point with band energies (78 atoms, 18 k-points, with a search for the band edges over many further k-points): 51 s on 16 vCPUs (Intel Xeon).", "Together these used 81 vCPU-minutes.", "Of these, the runs added for a study of the band edges with spin–orbit coupling (methods run: r²SCAN, r²SCAN+SOC) used 64 vCPU-minutes.", "A calculation may also rest on runs that weren't added for it."]}}